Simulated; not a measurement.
{"formula": "BeMnGa4Se8", "space_group": "P-4", "property": "altermagnetism and spin splitting", "method": {"name": "r²SCAN", "program": "dft", "known_error": "Its classing of a given order agreed with a second analysis for all 137 antiferromagnets in our tests, so it is as sure as the calculated order and structure."}, "notes": ["In the calculated order, spins are opposed in half of the Mn–Mn pairs at 5.51 Å and in all at 7.79 Å. The real crystal's pattern can be another.", "The remaining notes are on the crystal's structure and ground state.", "r²SCAN can choose the wrong magnetic order, or give one to a crystal that really has none."], "caution": "The crystal's structure or ground state is in some doubt; see the notes after the results.", "structure": {"cell": {"a": 5.509, "c": 10.943}, "sites": [["Be", "1a", 0, 0, 0], ["Mn", "1d", 0.5, 0.5, 0.5], ["Ga", "1b", 0, 0, 0.5], ["Ga", "1c", 0.5, 0.5, 0], ["Ga", "2g", 0, 0.5, 0.2436], ["Se", "4h", 0.2298, 0.2494, 0.8776], ["Se", "4h", 0.2314, 0.7449, 0.6374]], "relaxed_in": "r²SCAN", "starting_structure": "a calculated one, made by putting other elements into a structure from the Materials Project or the Crystallography Open Database and relaxing it with the learned potential PET-OMat"}, "values": {"is_altermagnet": false, "largest_spin_moment_within_a_sphere_μB": 4.23}, "ground_state": {"method": "r²SCAN", "program": "dft", "energy_above_hull_meV_per_atom": 11, "magnetic_order": "antiferromagnetic"}, "notes_on_the_results": {"notes": ["It isn't an altermagnet, since a translation takes one spin's atoms to the other's, which makes the two spins' bands the same at every k-point. None of the orders that were searched is one.", "The remaining notes are on the crystal's structure and ground state.", "Without a U, the gap in r²SCAN of a compound with moments on an open d shell can be several times too narrow."]}}